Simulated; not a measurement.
{"formula": "Rb2TlF3", "space_group": "C2/m", "property": "refractive index and optical absorption", "method": {"name": "r²SCAN by independent particles, moved to HSE06's gap, without excitons, local fields, phonons or spin–orbit coupling", "program": "dft", "known_error": "In our tests on 54 crystals with direct gaps over 1.2 eV, it missed the refractive index measured below the gap by 3% on average, while Abbe numbers were about a quarter too high, and absorption near the edge was often only half the measured."}, "notes": ["If p, d or f levels of Tl form a band edge, spin–orbit coupling mixes them, which can brighten a weak or forbidden transition, though not one that parity forbids, and can shrink the spread between polarisations.", "The onsets share the error of HSE06's gap. In our tests on ten halides of Tl or Pb, HSE06 without spin–orbit coupling missed the measured gap by 0.3 eV on average, either way.", "In our tests on five halides of Tl or Pb, HSE06's gap with the coupling was 0.4 to 1.0 eV narrower than the measured one.", "Coordinates of k are in the reciprocal axes of the conventional cell.", "The remaining notes are on the crystal's structure and ground state.", "Without spin–orbit coupling, the gap in r²SCAN of a halide of Tl or Pb is typically about 10% too narrow.", "With spin–orbit coupling a gap in r²SCAN is usually too narrow, so it needn't be nearer the real one than the gap without."], "caution": "Some of these results are doubtful; see the notes after them.", "values": {"refractive_index_at_long_wavelengths": 1.64, "electronic_permittivity": 2.68, "refractive_index_at_589_nm": 1.66, "refractive_index_at_589_nm_by_polarisation": {"perpendicular to the ab plane": 1.66, "along a": 1.67, "along b": 1.67}, "birefringence_at_long_wavelengths": 0.009, "birefringence_at_589_nm": 0.012, "abbe_number": 33, "onset_of_direct_absorption_at_1_per_μm_eV": 5.44, "onset_above_band_gap_eV": 0.28, "onset_of_direct_absorption_at_10_per_μm_eV": 5.54, "direct_absorption_at_589_nm_per_μm": 0, "efficiency_of_an_ideal_solar_cell_0.5_μm_thick_by_direct_absorption_percent": 0.0}, "structure": {"cell": {"a": 6.868, "b": 11.895, "c": 6.88, "beta": 109.43}, "sites": [["Rb", "2a", 0, 0, 0], ["Rb", "2d", 0, 0.5, 0.5], ["Rb", "4g", 0, 0.3325, 0], ["Tl", "4h", 0, 0.1665, 0.5], ["F", "4i", 0.2487, 0, 0.7503], ["F", "8j", 0.2496, 0.1675, 0.251]], "relaxed_in": "r²SCAN", "starting_structure": "a calculated one from the Alexandria database"}, "ground_state": {"method": "r²SCAN", "program": "dft", "energy_above_hull_meV_per_atom": 18, "magnetic_order": "none"}, "notes_on_the_results": {"notes": ["Every transition is moved up by 0.75 eV, which makes the least direct gap 5.16 eV, as in HSE06. That is also its band gap.", "The transition across r²SCAN's least direct gap, at the zone-boundary point k = (0, 0, 0.5), is forbidden or nearly so: its Kane energy 2|p|²/m is under 0.01 eV. The first transition at that point whose mean Kane energy is 1 eV or more lies 0.44 eV higher.", "Some polarisation reaches 1 per μm at 5.43 eV, and at 5.59 eV all of them do, a spread of 0.16 eV. The first polarisation lies along a and the last perpendicular to the ab plane, 89° apart.", "Up to 12 eV, the mean ε₂, smoothed by 0.1 eV, has peaks of 3.2 at 5.8 eV, 2.6 at 7.1 eV, 2.6 at 7.8 eV and 1.8 at 9.5 eV.", "Spin–orbit coupling, which is left out, narrows the least direct gap by 0.17 eV, and may move the onsets by as much."]}, "run_times": {"this_property": ["HSE06 single point with band energies (12 atoms, 3×3×3 k-mesh, bands at 8 k-points): 10 s on 16 vCPUs (AMD EPYC).", "r²SCAN single point with independent-particle optics (12 atoms, 4×4×4 k-mesh, 103 bands, k·p interpolation between the k-points): 77 s on 4 vCPUs (Intel Xeon).", "r²SCAN single point with independent-particle optics (12 atoms, 4×4×4 k-mesh, 1 k-point for the optics, 27 empty bands): 25 s on 4 vCPUs (Intel Xeon).", "Together these used 9.5 vCPU-minutes."]}}